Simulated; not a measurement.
{"material": "Ta3Ga2", "space_group": "P4/mbm (127)", "method": "Plane-wave PAW DFT in our DFT code, on a perfect, fully ordered crystal, which may really be disordered, or stable only at another pressure or temperature. The main method, r²SCAN, relaxed it at 0 K within its space group, and searched its primitive cell for a lower electronic or magnetic state. Its Fermi surface is in r²SCAN, PBEsol, LAK (the meta-GGA of Lebeda, Aschebrock and Kümmel), HSE06 and r²SCAN with spin–orbit coupling, all from that structure and any moments, with no further search. Spin–orbit coupling is left out unless it's named. The interpolated bands were cut into sheets at a row of energies, for a thermal mean at 295 K, and Chambers's formula was summed over the electrons' semiclassical orbits on them, without magnetic breakdown. Except in any section on phonons, the scattering isn't calculated. Every state is assumed to have either the same mean free path λ or the same relaxation time, whose size then cancels from the weak-field Hall coefficient.", "definitions": "The Hall tensor R is that of E = (R B) × J, and is negative for electrons. Its mean is a third of its trace. The Hall density is 1/|eR|, from that mean, and counts the carriers only for a single round pocket. ρλ is the resistivity times an equal path, and its mean is that of the mean conductivity. The Hall mobility is the size of the mean R over the mean resistivity, so in an anisotropic metal it mixes directions. It's left out where the anisotropy is extreme, or puts it above the mobility for every choice of axes. The ballistic conductance is per area of the named plane. x lies along a, y in the plane of a and b, and z at right angles to both.", "tests": "Our tests, as shares of a Hall tensor's largest component (or of 0.5e-10 m³/C, if that is more), for assumed scattering: in the main method, finer meshes and sheets moved about 4,000 metals' tensors at 0 K by a median 0.3%, about one in 100 by over 10%, and the worst by 56%. Our own sum over the triangles stands in for the orbits where the usual sheets failed, where ρλ differs over tenfold between directions, or where the tensors at 0 and 295 K lie very far apart. In PBEsol, VASP with BoltzTraP2 repeated 131 cells of up to 8 atoms within a median 2.5% for equal paths and 5% for equal times, though a tenth were over about 20% off, and the worst 73%. The finer settings moved the mean transverse magnetoresistance at 100 T nm by a median 0.3% of itself and up to 20%, where it's over 0.001%. HSE06's k-mesh is twice as coarse as the others', and neither it nor the phonons' meshes were tested.", "lab_check": "Our Hall coefficients missed their lab check, which was fixed beforehand for equal paths. In 15 nonmagnetic compounds at room temperature, two of them silicides and none an aluminide, the main method's differed from the measured ones by a median 59%, with one sign wrong, and 5 of 14 elements' signs were wrong too. For equal times the compounds' differed by 57%, with no sign wrong. With the phonons' own scattering they differed by 39%, with no sign wrong, in the 14 that gave a value. Most of the measurements are of films or were read off figures, and three doubtful ones were left out. Other studies of three of our worst misses, which we looked for only afterwards, differ from those used by up to tenfold and lie nearer to ours, so these figures may overstate our errors up to twofold.", "series": ["The Ga–Ta system: Hall coefficients", "Crystals in P4/mbm with 2+4 Ta and 4 X in the primitive cell: Hall coefficients"], "doubts": ["Some of these results are doubtful; see the notes after them."], "with_the_phonons'_scattering": "Its phonons weren't calculated, so its stability is unchecked too.", "Hall_coefficient_at_295_K_for_assumed_scattering_1e-10_m3_C": {"r²SCAN": {"equal_mean_free_paths": {"field along a": 4.91, "field along c": -2.92, "mean": 2.3}, "equal_relaxation_times": {"field along a": 3.42, "field along c": 0.035, "mean": 2.29}}, "PBEsol": {"equal_mean_free_paths": {"field along a": 4.95, "field along c": -2.33, "mean": 2.52}, "equal_relaxation_times": {"field along a": 3.24, "field along c": -0.175, "mean": 2.1}}, "LAK": {"equal_mean_free_paths": {"field along a": 4.83, "field along c": -1.97, "mean": 2.56}, "equal_relaxation_times": {"field along a": 3.44, "field along c": 0.605, "mean": 2.49}}, "HSE06": {"equal_mean_free_paths": {"field along a": 4.93, "field along c": -2.3, "mean": 2.52}, "equal_relaxation_times": {"field along a": 3.49, "field along c": 1.01, "mean": 2.66}}, "r²SCAN with spin–orbit coupling": {"equal_mean_free_paths": {"field along a": 5.43, "field along c": -3.25, "mean": 2.54}, "equal_relaxation_times": {"field along a": 3.07, "field along c": -1.09, "mean": 1.68}}}, "its_mean_for_equal_paths": {"sign": "All 5 methods with a value have it positive, though they share that assumption.", "range_across_methods_1e-10_m3_C": 0.26, "as_percent_of_their_mean_size": 10.0}, "from_that_mean": {"r²SCAN": {"sign": "as of holes", "Hall_density_1e22_per_cm3": 2.71, "Hall_density_per_atom": 0.446, "Hall_mobility_for_each_nm_of_path_cm2_V_s": 1.21}, "PBEsol": {"sign": "as of holes", "Hall_density_1e22_per_cm3": 2.47, "Hall_density_per_atom": 0.406, "Hall_mobility_for_each_nm_of_path_cm2_V_s": 1.35}, "LAK": {"sign": "as of holes", "Hall_density_1e22_per_cm3": 2.44, "Hall_density_per_atom": 0.4, "Hall_mobility_for_each_nm_of_path_cm2_V_s": 1.35}, "HSE06": {"sign": "as of holes", "Hall_density_1e22_per_cm3": 2.48, "Hall_density_per_atom": 0.407, "Hall_mobility_for_each_nm_of_path_cm2_V_s": 1.32}, "r²SCAN with spin–orbit coupling": {"sign": "as of holes", "Hall_density_1e22_per_cm3": 2.46, "Hall_density_per_atom": 0.404, "Hall_mobility_for_each_nm_of_path_cm2_V_s": 1.29}}, "by_band_in_r²SCAN_for_equal_paths": {"about": "The bands near the Fermi level, upwards in energy, but for those with next to no part. Two that a screw axis sticks together on a face of the zone count as one.", "bands": [{"percent_of_the_conductivity": 1.3, "part_of_the_mean_Hall_coefficient_1e-10_m3_C": 0.973}, {"percent_of_the_conductivity": 35.6, "part_of_the_mean_Hall_coefficient_1e-10_m3_C": 2.32}, {"percent_of_the_conductivity": 62.7, "part_of_the_mean_Hall_coefficient_1e-10_m3_C": -0.603}, {"percent_of_the_conductivity": 0.3, "part_of_the_mean_Hall_coefficient_1e-10_m3_C": -0.386}]}, "magnetoresistance": {"about": "The rise of the resistivity in a field, in % and to no finer than 0.001, for equal paths. It depends only on the field times the path. A mean is over fields and currents along x, y and z. These values have no lab check.", "transverse_mean": {"r²SCAN": {"100 T nm": 1.3, "1000 T nm": 36.0}, "PBEsol": {"100 T nm": 1.3, "1000 T nm": 36.0}, "LAK": {"100 T nm": 1.2, "1000 T nm": 36.0}, "HSE06": {"100 T nm": 1.2, "1000 T nm": 36.0}, "r²SCAN with spin–orbit coupling": {"100 T nm": 1.0, "1000 T nm": 36.0}}, "longitudinal_mean": {"r²SCAN": {"100 T nm": 0.3, "1000 T nm": 6.8}, "PBEsol": {"100 T nm": 0.31, "1000 T nm": 6.9}, "LAK": {"100 T nm": 0.3, "1000 T nm": 6.9}, "HSE06": {"100 T nm": 0.32, "1000 T nm": 7.0}, "r²SCAN with spin–orbit coupling": {"100 T nm": 0.24, "1000 T nm": 5.4}}, "in_r²SCAN_at_100_T_nm": {"field along x": {"current along x": 0.42, "current along y": 1.8, "current along z": 0.47}, "field along y": {"current along x": 1.8, "current along y": 0.42, "current along z": 0.47}, "field along z": {"current along x": 1.5, "current along y": 1.5, "current along z": 0.05}}}, "Fermi_surface": {"r²SCAN": {"rho_lambda_1e-16_ohm_m2": {"along a": 27.4, "along c": 11.7, "mean": 19.0}, "mean_speed_1e5_m_s": 5.89, "ballistic_conductance_1e15_S_m2": {"(001)": 0.553, "(100)": 0.327, "(110)": 0.308, "(101)": 0.503, "(111)": 0.469}}, "PBEsol": {"rho_lambda_1e-16_ohm_m2": {"along a": 26.5, "along c": 11.7, "mean": 18.7}, "mean_speed_1e5_m_s": 5.54, "ballistic_conductance_1e15_S_m2": {"(001)": 0.553, "(100)": 0.334, "(110)": 0.316, "(101)": 0.506, "(111)": 0.473}}, "LAK": {"rho_lambda_1e-16_ohm_m2": {"along a": 27.5, "along c": 11.7, "mean": 18.9}, "mean_speed_1e5_m_s": 6.04, "ballistic_conductance_1e15_S_m2": {"(001)": 0.555, "(100)": 0.327, "(110)": 0.308, "(101)": 0.505, "(111)": 0.47}}, "HSE06": {"rho_lambda_1e-16_ohm_m2": {"along a": 27.9, "along c": 11.7, "mean": 19.1}, "mean_speed_1e5_m_s": 6.8, "ballistic_conductance_1e15_S_m2": {"(001)": 0.553, "(100)": 0.323, "(110)": 0.305, "(101)": 0.503, "(111)": 0.468}}, "r²SCAN with spin–orbit coupling": {"rho_lambda_1e-16_ohm_m2": {"along a": 30.4, "along c": 11.6, "mean": 19.7}, "mean_speed_1e5_m_s": 5.46, "ballistic_conductance_1e15_S_m2": {"(001)": 0.548, "(100)": 0.3, "(110)": 0.285, "(101)": 0.497, "(111)": 0.462}}}, "at_0_K": {"Hall_coefficient_1e-10_m3_C": {"r²SCAN": {"equal_mean_free_paths": {"field along a": 4.73, "field along c": -3.04, "mean": 2.14}, "equal_relaxation_times": {"field along a": 3.38, "field along c": -0.058, "mean": 2.23}}}, "largest_change_of_a_component_with_finer_meshes_and_sheets_in_r²SCAN": {"equal_mean_free_paths": {"1e-10_m3_C": 0.006, "percent_of_the_largest_component": 0.1}, "equal_relaxation_times": {"1e-10_m3_C": 0.004, "percent_of_the_largest_component": 0.1}}}, "copper_calculated_likewise": {"Hall_coefficient_at_295_K_1e-10_m3_C": {"with_the_phonons'_scattering": {"r²SCAN": -0.399, "PBEsol": -0.389, "RPBE": -0.477}, "equal_mean_free_paths": {"r²SCAN": -0.357, "PBEsol": -0.358, "LAK": -0.35, "HSE06": -0.375}, "equal_relaxation_times": {"r²SCAN": -0.452, "PBEsol": -0.453, "LAK": -0.444, "HSE06": -0.472}}, "transverse_magnetoresistance_at_100_T_nm_percent": {"r²SCAN": 0.027, "PBEsol": 0.027, "LAK": 0.027, "HSE06": 0.028}}, "structure_in_r²SCAN": {"conventional_cell": {"lengths_A": [6.854, 6.854, 3.4976], "angles_deg": [90.0, 90.0, 90.0]}, "primitive_vectors_A": [[6.854, 0.0, 0.0], [0.0, 6.854, 0.0], [0.0, 0.0, 3.4976]], "fractional_sites": [["Ta", 0.0, 0.0, 0.0], ["Ta", 0.5, 0.5, 0.0], ["Ta", 0.1755, 0.6755, 0.5], ["Ta", 0.8245, 0.3245, 0.5], ["Ta", 0.3245, 0.1755, 0.5], ["Ta", 0.6755, 0.8245, 0.5], ["Ga", 0.3743, 0.8743, 0.0], ["Ga", 0.6257, 0.1257, 0.0], ["Ga", 0.1257, 0.3743, 0.0], ["Ga", 0.8743, 0.6257, 0.0]]}, "notes_on_the_results": {"doubts": ["In HSE06 the program warned of a possible lower state, with a gap or unpaired spins, though true metals can get that warning too. None was searched for.", "In r²SCAN its ρλ differs 2.3-fold between directions, so a polycrystal's Hall coefficient can lie far from this mean."]}, "run_times": ["r²SCAN relaxation of the crystal, with a search for lower electronic states, in our DFT code (10 atoms): 131 s on 32 vCPUs (AMD EPYC).", "r²SCAN Fermi sheets at 295 K, with their orbits in a magnetic field, in our DFT code (10 atoms): 225 s on 16 vCPUs (AMD EPYC).", "r²SCAN Fermi sheets at 0 K, with their orbits in a magnetic field, in our DFT code, 2 runs (10 atoms): 25 to 43 s each on 16 vCPUs (AMD EPYC).", "PBEsol Fermi sheets at 295 K, with their orbits in a magnetic field, in our DFT code (10 atoms): 205 s on 16 vCPUs (Intel Xeon).", "LAK Fermi sheets at 295 K, with their orbits in a magnetic field, in our DFT code (10 atoms): 219 s on 16 vCPUs (AMD EPYC 9755).", "HSE06 Fermi sheets at 295 K, with their orbits in a magnetic field, in our DFT code (10 atoms): 278 s on 16 vCPUs (Intel Xeon).", "r²SCAN with spin–orbit coupling Fermi sheets at 295 K, with their orbits in a magnetic field, in our DFT code (10 atoms): 166 s on 16 vCPUs (AMD EPYC)."]}